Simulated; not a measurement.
{"formula": "Zr2TiCu", "space_group": "P4/mmm", "property": "relaxed structure and formation energy", "method": {"name": "r²SCAN", "program": "dft", "known_error": "On alloys and other crystals with few anions or none in our tests, it missed measured formation enthalpies by 0.05 eV per atom and volumes by 1.5% on average. Its competing phases and elements may have used any of our builds. Put on one zero, their energies agreed within 0.13 meV per atom in nine of ten, but about one magnetic run in fifty ended in another state."}, "notes": ["A learned potential took the relaxation's first steps, and DFT finished it. No distortion of lower symmetry was looked for, except any that an order of spins or orbitals brings, so the crystal may be unstable against one.", "The hull is built from a list of measured and predicted phases of these elements, in the same method. Most of those were relaxed by a learned potential and then loosely by DFT, which in a few left the potential's cell as it was.", "In our tests the cohesive energies of 22 transition metals missed by 0.4 eV per atom on average, and a compound carries its elements' errors in proportion.", "The states at the Fermi level are averaged over about 0.1 eV.", "The formation energy is relative to ω-Zr (lower in r²SCAN than its usual form), ω-Ti (lower in r²SCAN than its usual form) and fcc Cu.", "Our list of phases has no other structure of this formula, so none was compared."], "values": {"formation_energy_eV_per_atom": -0.057, "energy_above_hull_meV_per_atom": 39, "cohesive_energy_eV_per_atom": 5.05, "band_gap_eV": 0.0, "states_at_fermi_level_per_eV_per_atom": 0.66, "unenhanced_sommerfeld_coefficient_mJ_per_K2_per_mol_of_atoms": 1.56, "density_g_per_cm3": 6.51, "volume_Å3_per_atom": 18.73, "magnetic_order": "none", "dimensions_of_bonding": 3, "is_polar": false, "nearest_neighbours_Å": {"Zr–Cu": 2.85, "Zr–Ti": 3.02}, "neighbours": {"Zr": "4 Cu at 2.85 Å, 4 Ti at 3.02 Å and 5 Zr (4 at 3.10 and 1 at 3.65 Å)", "Ti": "8 Zr at 3.02 Å and 4 Ti at 3.10 Å [cuboctahedron]", "Cu": "8 Zr at 2.85 Å and 4 Cu at 3.10 Å [cuboctahedron]"}, "shortest_distances_of_other_pairs_Å": {"Ti–Cu": 3.91}, "lowest_mixture_of_other_formulas": [{"formula": "Zr2Cu", "space_group": "I4/mmm", "share_of_atoms": 0.75, "formation_energy_eV_per_atom": -0.128, "structure_is_from": "the Materials Project"}, {"formula": "Ti", "share_of_atoms": 0.25}], "energy_above_that_mixture_meV_per_atom": 39}, "structure": {"cell": {"a": 3.096, "c": 7.815}, "sites": [["Zr", "2g", 0, 0, 0.2662], ["Ti", "1c", 0.5, 0.5, 0], ["Cu", "1d", 0.5, 0.5, 0.5]], "relaxed_in": "r²SCAN", "before_relaxation": {"source": "a calculated one from the Alexandria database", "space_group": "P4/mmm", "cell": {"a": 3.115, "c": 7.803}, "sites": [["Zr", "2g", 0, 0, 0.2631], ["Ti", "1c", 0.5, 0.5, 0], ["Cu", "1d", 0.5, 0.5, 0.5]]}}, "notes_on_the_results": {"notes": ["No lower state came from starting with parallel or opposed spins."]}, "run_times": {"relaxation_and_ground_state": ["The learned potential PET-MAD, first guess at the structure, which DFT may not use (4 atoms): 14 s on 4 vCPUs (AMD EPYC).", "r²SCAN single point, 12 runs: from 6 s (4 atoms, 486 k-points, light settings) to 19 s (8 atoms, 256 k-points, spin-polarised, light settings) on 4 vCPUs (AMD EPYC), summing to 2.3 min.", "r²SCAN relaxation (4 atoms, 486 k-points, 6 steps): 13 s on 4 vCPUs (AMD EPYC).", "r²SCAN relaxation (4 atoms, 2,700 k-points, 5 steps): 14 s on 16 vCPUs (AMD EPYC).", "r²SCAN single point with band energies (4 atoms, 588 k-points, bands at 270 k-points): 12 s on 4 vCPUs (AMD EPYC).", "Together these used 15 vCPU-minutes."]}}